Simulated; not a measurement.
{"formula": "PtCu3Au", "space_group": "C2/c", "property": "optical response and colour of a metal", "method": {"name": "r²SCAN", "program": "dft", "known_error": "In our tests on 21 metals, its reflectance near 633 nm missed the measured one by 4 percentage points in the median, but by 19 to 28 in copper, TiN and AuAl₂, and in an earlier test by 38 in VN."}, "notes": ["The spectrum is that of independent particles, without local fields or spin–orbit coupling. The free electrons' damping isn't calculated, but taken as 0.1 eV. The transitions between bands are smeared by 0.1 eV, and their lifetimes, which would smooth peaks and dips, are left out.", "A reflectance is a flat surface's at normal incidence, and the colour is that of its mirror reflection in daylight. They and ε are means over polarisations. The film is free-standing and has that mean ε, and the sunlight is AM1.5G. The sphere is far smaller than the wavelength, and a value for a range is a mean over photon energy.", "r²SCAN puts the filled d bands of Cu and Au too high, so any transitions from them begin too low, in a true metal by some tenths of an eV.", "The lowest plasmon is taken as the first energy at which ε₁ rises through zero with an ε₂ under 2, or under 5 if that zero is sharp."], "structure": {"cell": {"a": 4.513, "b": 13.676, "c": 4.52, "beta": 104.29}, "sites": [["Pt", "4e", 0, 0.145, 0.25], ["Cu", "4e", 0, 0.5466, 0.25], ["Cu", "4e", 0, 0.7501, 0.25], ["Cu", "4e", 0, 0.9548, 0.25], ["Au", "4e", 0, 0.3527, 0.25]], "relaxed_in": "r²SCAN", "starting_structure": "a calculated one from the Alexandria database"}, "values": {"unscreened_plasma_energy_of_free_electrons_eV": 6.35, "least_unscreened_plasma_energy_over_polarisations_eV": 6.15, "polarisation_of_plasmon_and_onset": "none, as they are those of the mean ε", "lowest_plasmon_eV": null, "interband_onset_eV": null, "reflectance_percent": {"450 nm": 56, "550 nm": 60, "633 nm": 64, "650 nm": 65}, "permittivity_at_633_nm": {"ε1": -9.5, "ε2": 18}, "interband_ε2": {"0.5 eV": 64, "0.75 eV": 23, "1 eV": 18, "1.25 eV": 19, "1.5 eV": 20, "2 eV": 17, "3 eV": 9.7, "5 eV": 5.5}, "plasmonic_quality_−ε1/ε2_at_633_nm": 0.53, "colour_CIELAB": {"L*": 82, "a*": 1, "b*": 5, "C*": 5}, "sunlight_absorbed_by_an_opaque_piece_percent": 32, "daylight_through_a_10_nm_film_percent": 27, "width_of_hyperbolic_range_eV": 0.0, "absorption_of_a_small_sphere_in_water_um2_per_um3": {"400 to 700 nm": 20, "700 to 1350 nm": 4.9}, "mean_interband_ε2_from_800_to_2500_nm": 24}, "ground_state": {"method": "r²SCAN", "program": "dft", "energy_above_hull_meV_per_atom": 22, "magnetic_order": "none"}, "notes_on_the_results": {"notes": ["The free electrons' plasma energy is 6.35 eV (6.5 along b, 6.4 at 9° from a and 6.2 nearly perpendicular to the ab plane). The mean ε₁ first rises through zero at 7.18 eV, but with an ε₂ of 3.9 that is too damped to count as a plasmon. With such a loss a zero counts only if its width is under a fifth of its energy, and this one's width is more than that energy. The mean ε has no plasmon up to 24 eV.", "The mean ε₂ of the transitions between bands is already over 1 at 0.3 eV, the lowest energy that is looked at, so no onset is given.", "The absorption of a small sphere of it in water has no strong, clear peak between 0.5 and 5 eV, but rises to 78 μm² per μm³ by 5 eV. The sphere's plasmon needs ε₁ near −3.5 and a small ε₂.", "From 5.72 eV to 7.78 eV, ε₁ is negative for one polarisation and positive for another. But to count as hyperbolic it has to be larger in size than ε₂ in both, and no such range is 0.05 eV wide. Within that stretch it comes nearest at 6.12 eV, where ε is −0.87 + 4.6i at 51° from a and 0.30 + 4.5i at 37° from c."]}, "run_times": {"this_property": ["r²SCAN single point with independent-particle optics (10 atoms, 450 k-points, 150 bands, k·p interpolation between the k-points): 6.0 min on 4 vCPUs (Intel Xeon)."]}}